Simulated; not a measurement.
{"material": "amorphous SiO₂/largely crystalline HfO₂ with an oxide layer of 50% Lu and 50% Yb", "family": "dipole layers between amorphous silica and largely crystalline hafnia", "design": {"dopant": "Lu", "codopant": "Yb", "share": 50}, "added_cations_1e14_per_cm2": {"Lu": 3.63, "Yb": 3.63}, "method": "Learned potentials made this structure. NEP89 quenched the two films, and PET-MAD relaxed them, and then, with every mass set to 25 u, melted the middle of the stack at 5000 K, held it at 3200 K for 4.5 ps, cooled it to 1400 K in 9 ps and then to 100 K, and relaxed it. r²SCAN in VASP at 420 eV (PAW, Γ point, dipole correction) then relaxed it for up to 12 steps, towards 0.12 eV/Å. Atoms tagged 0 stayed where the potentials put them, and those tagged 2 moved as one body. A threshold shift is the vacuum step of a blank, which is the same stack with a layer of HfO₂, less this stack's. The learned potential is poor for open 4f shells, so it melted Lu in place of Yb, and only the DFT relaxation tells the two apart. There Yb is trivalent, with its 4f electrons held in the core, so their levels are left out of the gap. Our DFT code has no PAW file of Eu, Gd or Yb with 4f in the core, so VASP calculated these cells. The undoped ones are our DFT code's.", "check_against_measurements": "This method missed its check: for six elements, differences between mean shifts were 0.32 V off, where 0.25 was allowed and predicting no change gives 0.44. That supports a large change's direction, and not its size. The other quantities are unchecked. No measured shift was compared for Lu. No measured shift was compared for Yb.", "limits": "There is no silicon channel, gate metal or fixed charge, and the layer was put at the interface by hand. The potentials have no explicit long-range electrostatics. PET-MAD's energies favour large dipoles more than r²SCAN's do, so it probably exaggerates differences between layers. The slab's free faces can set its gap. The melt's height is fixed by an assumed volume for each oxide, which the added thickness mostly repeats.", "note": "This is one small glass. Its step scatters from glass to glass by 0.6 to 1.2 V, depending on the layer, so only the mean of many is a prediction. A state's shares are of its weight inside VASP's PAW spheres, and another division would give other shares.", "zero_of_the_shifts": "The blank only adds HfO₂ to HfO₂, which should shift nothing, yet its vacuum step lies 0.26 ± 0.05 V from that of the stack with no layer, for an unknown cause. So the zero of these shifts is unsure by about that much, and those from the blank were mostly more negative than the measured ones.", "threshold_shift_of_all_cells_V": {"mean": -0.288, "standard_error": 0.083, "cells": 128, "mean_from_the_stack_with_no_layer": -0.023}, "r2SCAN": {"vacuum_step_hafnia_less_silica_eV": -2.048, "slab_gap_eV": 3.995, "highest_filled_state_shares": {"O": 0.88, "Si": 0.0, "Hf": 0.07, "Yb": 0.03, "Lu": 0.02}, "lowest_empty_state_shares": {"O": 0.14, "Si": 0.0, "Hf": 0.86, "Yb": 0.0, "Lu": 0.0}, "threshold_shift_V": 1.082, "largest_force_left_eV_per_angstrom": 0.394, "dopants": {"Lu": {"effective_coordination_number": 5.7, "oxygen_bond_angstrom": 2.195, "share_of_its_oxygens_on_Si": 0.46, "share_of_its_oxygens_on_Hf": 0.67}, "Yb": {"effective_coordination_number": 4.98, "oxygen_bond_angstrom": 2.193, "share_of_its_oxygens_on_Si": 0.55, "share_of_its_oxygens_on_Hf": 0.64}}, "Si_O_Si_bridges": 39, "oxygens_on_one_Si": 19, "O_O_bonds": 0}, "HSE06_on_that_structure": {"slab_gap_eV": 5.063}, "structure_from_the_learned_potentials": {"cell_angstrom": [10.5, 10.5, 29.0], "elements": "O Si Si Si O O O Si O O O O O O O Si O O Si Si O O Si O O Si O O Si O Si O Si O Si O O O Si O O O O O Si Si O O O Si O O O O Si O O Si O O O O O Si O Si O Si Si Si O O O O Hf O O O Hf Hf O Hf O Hf Hf O O Hf O O O O Hf O O O O Hf Hf O O O Hf O O Hf O O O O Hf O Hf Hf O O Hf Hf Hf O O O O O O O O O Hf O O Hf Hf Hf Hf O O O O Hf O O O O Yb O Lu Lu O O O O O O Yb Yb Lu O O O O Yb O Lu", "tags": "00010101100101010011101101110001011110000001000010010101011110101100010112121211111222221212111212222222112122211212121121221211112122121122211111111111111111111111", "positions_angstrom": [[7.743, 0.365, 5.508], [9.655, 6.299, 8.127], [7.18, 1.645, 6.383], [8.541, 5.946, 10.934], [1.966, 5.513, 5.71], [2.414, 3.425, 9.598], [10.245, 7.582, 7.342], [2.099, 9.746, 10.263], [2.629, 0.819, 10.464], [6.762, 8.245, 5.313], [7.498, 1.3, 7.961], [2.201, 0.094, 13.317], [8.402, 5.485, 7.476], [0.611, 7.408, 16.346], [0.429, 5.288, 8.048], [1.47, 0.309, 14.865], [3.124, 0.401, 6.734], [3.268, 7.054, 7.472], [3.363, 9.504, 12.842], [4.941, 4.82, 13.339], [7.002, 5.623, 10.598], [9.973, 4.476, 5.756], [5.598, 6.411, 10.939], [5.972, 7.811, 11.568], [5.882, 6.712, 7.301], [3.403, 6.866, 14.838], [8.783, 9.4, 12.504], [7.216, 10.246, 10.052], [1.796, 0.036, 7.604], [5.55, 1.588, 6.184], [4.544, 6.226, 8.059], [2.967, 8.891, 11.368], [3.195, 3.532, 8.151], [9.257, 6.672, 9.665], [10.236, 3.484, 11.958], [0.872, 1.818, 14.557], [2.122, 5.947, 14.502], [1.057, 1.199, 8.499], [6.973, 10.341, 8.51], [4.412, 6.795, 5.174], [4.245, 4.676, 7.676], [9.366, 8.758, 5.322], [4.045, 2.17, 8.259], [4.685, 5.48, 11.889], [7.913, 9.271, 5.902], [8.308, 4.665, 6.079], [7.144, 5.593, 5.275], [2.264, 9.379, 8.65], [3.5, 7.355, 16.398], [2.872, 6.86, 5.894], [5.365, 10.351, 8.152], [4.692, 6.508, 9.608], [7.734, 9.245, 7.551], [4.731, 10.262, 12.812], [6.051, 6.814, 5.689], [9.194, 2.338, 12.58], [7.751, 3.126, 6.053], [8.416, 8.089, 13.373], [0.578, 9.743, 10.768], [7.009, 8.778, 14.068], [6.108, 3.972, 20.175], [1.903, 3.441, 7.139], [6.502, 4.347, 13.369], [0.908, 4.65, 6.616], [3.416, 8.351, 14.067], [7.103, 10.277, 14.827], [0.64, 10.018, 6.633], [0.274, 8.526, 6.142], [4.538, 0.976, 7.301], [1.676, 1.985, 9.847], [1.712, 7.989, 5.504], [2.68, 0.144, 15.968], [0.366, 0.438, 16.519], [2.188, 5.712, 22.005], [9.843, 2.207, 19.696], [10.161, 2.216, 21.798], [8.756, 7.466, 20.009], [2.189, 9.212, 22.008], [4.845, 2.327, 19.649], [4.876, 5.721, 19.74], [6.97, 0.85, 13.597], [10.072, 5.666, 19.657], [0.83, 0.455, 20.04], [3.655, 9.211, 23.405], [6.319, 0.468, 22.303], [7.434, 2.219, 22.006], [4.906, 5.717, 21.821], [6.319, 7.466, 22.304], [8.825, 3.943, 19.827], [4.95, 0.465, 23.778], [5.917, 8.919, 18.057], [7.765, 3.968, 23.822], [9.853, 9.177, 19.735], [0.649, 2.313, 18.058], [0.809, 3.853, 20.184], [7.432, 9.217, 22.008], [8.676, 2.192, 17.846], [3.654, 2.21, 23.405], [8.911, 2.216, 23.386], [10.204, 7.466, 23.753], [7.763, 0.469, 23.821], [10.16, 5.715, 21.798], [3.654, 5.711, 23.403], [4.906, 9.216, 21.822], [6.124, 7.494, 20.198], [1.754, 0.456, 18.125], [2.506, 7.46, 23.821], [9.317, 4.526, 11.129], [2.507, 3.961, 23.821], [4.95, 7.462, 23.778], [1.075, 0.461, 22.286], [8.193, 2.978, 15.375], [9.983, 9.036, 16.243], [1.075, 3.961, 22.283], [5.682, 0.415, 20.028], [2.506, 0.461, 23.826], [9.925, 2.324, 16.203], [8.911, 5.715, 23.386], [2.095, 3.772, 18.288], [3.677, 4.183, 19.455], [10.205, 3.963, 23.754], [3.108, 1.794, 18.808], [10.202, 0.466, 23.754], [4.95, 3.965, 23.779], [3.638, 7.278, 19.537], [4.907, 2.218, 21.822], [8.71, 0.395, 19.7], [5.974, 0.021, 15.933], [4.752, 9.038, 19.693], [0.781, 7.474, 20.13], [2.189, 2.21, 22.007], [7.425, 7.354, 18.519], [1.074, 7.462, 22.283], [8.91, 9.215, 23.386], [7.54, 2.742, 13.624], [7.434, 5.716, 22.006], [4.73, 6.028, 14.443], [1.117, 5.544, 18.314], [7.765, 7.466, 23.82], [6.319, 3.967, 22.304], [10.16, 9.216, 21.798], [3.304, 9.575, 18.332], [8.577, 8.914, 17.805], [0.148, 4.11, 15.941], [2.176, 3.657, 14.567], [0.485, 4.278, 13.123], [0.057, 5.941, 14.933], [7.247, 0.444, 17.96], [6.082, 5.806, 18.149], [3.985, 3.581, 13.593], [8.471, 0.03, 15.656], [9.158, 7.628, 14.731], [0.566, 2.361, 11.032], [0.627, 9.18, 18.147], [7.394, 4.003, 18.273], [10.439, 0.219, 12.418], [6.494, 9.748, 11.875], [8.707, 5.84, 18.039], [8.597, 6.788, 12.371], [0.336, 9.685, 14.434], [2.831, 3.685, 16.542], [4.303, 9.341, 16.371], [6.036, 2.265, 18.098], [1.964, 7.463, 18.119]]}, "structure_after_r2SCAN": {"cell_angstrom": [10.5, 10.5, 29.0], "elements": "O Si Si Si O O O Si O O O O O O O Si O O Si Si O O Si O O Si O O Si O Si O Si O Si O O O Si O O O O O Si Si O O O Si O O O O Si O O Si O O O O O Si O Si O Si Si Si O O O O Hf O O O Hf Hf O Hf O Hf Hf O O Hf O O O O Hf O O O O Hf Hf O O O Hf O O Hf O O O O Hf O Hf Hf O O Hf Hf Hf O O O O O O O O O Hf O O Hf Hf Hf Hf O O O O Hf O O O O Yb O Lu Lu O O O O O O Yb Yb Lu O O O O Yb O Lu", "tags": "00010101100101010011101101110001011110000001000010010101011110101100010112121211111222221212111212222222112122211212121121221211112122121122211111111111111111111111", "positions_angstrom": [[7.743, 0.365, 5.508], [9.655, 6.299, 8.127], [7.18, 1.645, 6.383], [8.525, 5.642, 10.818], [1.966, 5.513, 5.71], [2.42, 3.376, 9.609], [10.245, 7.582, 7.342], [2.156, 9.658, 10.258], [2.662, 0.734, 10.463], [6.762, 8.245, 5.313], [7.498, 1.3, 7.961], [2.244, -0.358, 13.262], [8.402, 5.485, 7.476], [0.633, 6.796, 16.213], [0.429, 5.288, 8.048], [1.468, -0.265, 14.771], [3.124, 0.401, 6.734], [3.268, 7.054, 7.472], [3.398, 9.06, 12.791], [4.87, 4.346, 13.115], [6.997, 5.343, 10.406], [9.973, 4.476, 5.756], [5.634, 6.128, 10.865], [6.086, 7.449, 11.619], [5.882, 6.712, 7.301], [3.324, 6.312, 14.662], [8.746, 8.925, 12.462], [7.17, 10.157, 10.065], [1.796, 0.036, 7.604], [5.55, 1.588, 6.184], [4.544, 6.226, 8.059], [3.092, 8.711, 11.22], [3.195, 3.532, 8.151], [9.259, 6.554, 9.688], [10.117, 3.177, 11.866], [0.763, 1.22, 14.372], [2.053, 5.354, 14.395], [1.057, 1.199, 8.499], [6.973, 10.341, 8.51], [4.412, 6.795, 5.174], [4.245, 4.676, 7.676], [9.366, 8.758, 5.322], [4.045, 2.17, 8.259], [4.71, 5.101, 11.701], [7.913, 9.271, 5.902], [8.308, 4.665, 6.079], [7.144, 5.593, 5.275], [2.264, 9.379, 8.65], [3.471, 6.797, 16.218], [2.872, 6.86, 5.894], [5.365, 10.351, 8.152], [4.698, 6.491, 9.607], [7.734, 9.245, 7.551], [4.815, 9.725, 12.986], [6.051, 6.814, 5.689], [9.078, 2.005, 12.453], [7.751, 3.126, 6.053], [8.37, 7.594, 13.315], [0.647, 9.564, 10.79], [7.014, 8.291, 14.08], [6.172, 3.266, 19.948], [1.903, 3.441, 7.139], [6.409, 3.814, 13.226], [0.908, 4.65, 6.616], [3.312, 7.788, 13.886], [7.155, 9.794, 14.78], [0.64, 10.018, 6.633], [0.274, 8.526, 6.142], [4.538, 0.976, 7.301], [1.715, 1.915, 9.851], [1.712, 7.989, 5.504], [2.725, -0.436, 15.842], [0.449, -0.181, 16.327], [2.239, 4.979, 21.758], [9.908, 1.514, 19.486], [10.212, 1.483, 21.551], [8.829, 6.739, 19.768], [2.24, 8.479, 21.761], [4.901, 1.646, 19.42], [4.961, 5.014, 19.496], [7.052, 0.374, 13.551], [10.143, 4.956, 19.41], [0.904, -0.238, 19.844], [3.705, 8.478, 23.158], [6.37, -0.265, 22.056], [7.485, 1.486, 21.759], [4.957, 4.984, 21.574], [6.37, 6.733, 22.056], [8.907, 3.256, 19.572], [5.0, -0.268, 23.531], [5.985, 8.192, 17.826], [7.816, 3.235, 23.575], [9.914, 8.469, 19.514], [0.699, 1.635, 17.861], [0.885, 3.143, 19.956], [7.482, 8.484, 21.761], [8.721, 1.463, 17.697], [3.705, 1.477, 23.158], [8.962, 1.483, 23.139], [10.254, 6.733, 23.506], [7.814, -0.264, 23.574], [10.211, 4.982, 21.551], [3.704, 4.978, 23.156], [4.957, 8.483, 21.575], [6.206, 6.765, 19.965], [1.831, -0.207, 17.939], [2.557, 6.727, 23.574], [9.311, 4.223, 10.948], [2.557, 3.228, 23.574], [5.001, 6.729, 23.531], [1.125, -0.272, 22.039], [8.214, 2.545, 15.339], [10.034, 8.423, 16.082], [1.125, 3.228, 22.036], [5.772, -0.298, 19.781], [2.557, -0.272, 23.579], [9.951, 1.695, 16.067], [8.962, 4.982, 23.138], [2.157, 3.092, 18.036], [3.771, 3.498, 19.147], [10.256, 3.23, 23.507], [3.15, 1.138, 18.625], [10.253, -0.267, 23.507], [5.001, 3.232, 23.532], [3.733, 6.565, 19.249], [4.958, 1.485, 21.575], [8.798, -0.312, 19.531], [6.045, -0.479, 15.907], [4.837, 8.31, 19.442], [0.844, 6.783, 19.902], [2.24, 1.477, 21.76], [7.51, 6.646, 18.282], [1.125, 6.729, 22.036], [8.961, 8.482, 23.139], [7.496, 2.289, 13.609], [7.484, 4.983, 21.759], [4.673, 5.508, 14.267], [1.234, 4.876, 18.123], [7.815, 6.733, 23.573], [6.37, 3.234, 22.057], [10.21, 8.483, 21.551], [3.384, 8.93, 18.151], [8.636, 8.258, 17.634], [0.233, 3.458, 15.854], [2.122, 3.086, 14.36], [0.299, 3.89, 13.126], [-0.018, 5.324, 14.902], [7.284, -0.23, 17.869], [6.172, 5.103, 17.922], [3.851, 3.143, 13.29], [8.554, -0.472, 15.567], [9.14, 7.087, 14.658], [0.58, 2.174, 11.017], [0.693, 8.55, 17.952], [7.466, 3.299, 17.995], [10.35, -0.159, 12.43], [6.533, 9.403, 11.84], [8.804, 5.151, 17.777], [8.553, 6.304, 12.333], [0.374, 9.081, 14.278], [2.873, 2.95, 16.283], [4.368, 8.756, 16.158], [6.096, 1.581, 17.9], [2.0, 6.823, 17.929]]}, "run_times": ["melt and quench of 2 cells with the learned potential PET-MAD, 64 runs (164 atoms): 2,031 to 5,452 s each on 4 vCPUs (AMD EPYC, Intel Xeon).", "r²SCAN relaxation in VASP, 128 runs (164 atoms): 2,058 to 8,592 s each on 16 vCPUs (AMD EPYC, Intel Xeon).", "HSE06 single point in VASP, 4 runs (164 atoms): 1,301 to 2,022 s each on 16 vCPUs (AMD EPYC, Intel Xeon)."]}